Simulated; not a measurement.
{"subject": "A step of wet etching: the Ge–O bond of GeH₂(SiH₃)–OH, attacked in water by HCl, with 3 further water molecules", "context": "The cluster is a free molecule that stands for one site of SiGe, with no lattice to hold it. The etchant is met in hydrochloric acid and the SC-2 clean. Clusters and etchants are crossed systematically, so this needn't be a workable etch, and one step's rate isn't a film's etch rate.", "cluster_smiles": "[SiH3][GeH2:1][OH:2]", "etchant_smiles": "[ClH:3]", "numbered_atoms": "1 is the centre, 2 leaves it, and 3 or an atom like it attacks. Protons on N, O, S and halogens are free to move, so the names are of the starting forms.", "total_charge": 0, "method": {"search": "A learned potential (OrbMol-v2), with a correction for the solvent that we fitted to DFT, searched at random for the complexes, intermediates and saddles, with protons passing directly or by way of the other molecules. It kept only paths on which the named etchant breaks the named bond, though a water may bind the centre too, and which leave the cluster's other bonds whole. So an attack by another of the molecules, on another bond or on a capping group may be faster. Most of that search ran on a quicker network that we taught to copy the potential, which then refined the lowest. All structures are closed shells, so no path by way of radicals, or of the solid's own electrons and holes, was searched.", "structures_and_vibrations": "B3LYP-D4 in PySCF, in a C-PCM continuum of water with SMD's radii (but at least 2 Å for metals), then converged the lowest candidates, followed each saddle downhill to both its ends by relaxations in short steps, and gave the vibrations, by differences of its forces. Its basis is def2-SVP on H to F, and def2-TZVP on heavier atoms without the main groups' f functions, with diffuse functions on N, chalcogens and halogens. Every structure, vibration and energy here is from DFT or beyond. ", "energies": "Final energies are single points by PySCF, in the def2-TZVPD basis with density fitting, in SMD's continuum of water at 25 °C, with SMD18's radii for Br and I and at least 2 Å for each metal. Elements past Kr have def2's scalar-relativistic core potentials, and there is no other relativity, no spin–orbit coupling and no counterpoise correction. The second continuum is C-PCM, with 1.2 times the van der Waals radii (1.32 Å for H, and at least 2.4 Å for metals) and no surface tensions. The values in a vacuum are on the same structures. There most ions with two or more negative charges don't bind their last electrons, which only the basis holds in. CCSD(T) is a composite estimate of its basis limit in a vacuum, with ωB97M-V's solvation energy added: Hartree–Fock in quadruple zeta, MP2's correlation extrapolated from triple and quadruple zeta (both by PySCF), and Psi4's DLPNO-CCSD(T) less its local MP2 in triple zeta, with its normal cut-offs, but for a tight one on pairs and looser ones on triples. The bases are jun-cc-pV(n+d)Z for H, B to F and Al to Cl, cc-pwCVnZ for the d block, and aug-cc-pwCVnZ less its highest diffuse shell for the heavier p block, with core potentials from Cu on. The d block's outer cores and the heavier p block's d shells are correlated, and other cores are frozen. On 14 small reactions of ours, the local approximation was 0.014 eV (0.6% of their mean size) from canonical CCSD(T) on average, and at most 0.04 eV (3%), and bound every complex a little too weakly.", "charges_and_bond_orders": "Charges, Wiberg's bond orders (both in intrinsic atomic orbitals) and frontier levels are ωB97M-V's in SMD. Atoms are numbered by their lines in that point's own structure, and angles are in degrees.", "free_energies": "A free energy adds to each method's energy the zero-point and thermal terms of a rigid rotor and harmonic oscillator, with Grimme's free-rotor entropy for soft modes, at 1 mol/L. Each state is the lowest arrangement that was found for it, with no symmetry number or entropy of conformers, so values are for one bond. Changes of conformer and of hydrogen bonds, the moves of protons away from an intermediate's centre or within the reactants' and products' complexes, and a metal's uptake of water are all taken to be fast.", "barriers_and_rates": "The barrier is the largest rise in free energy along the path, from the separate reactants, their complex, or any intermediate that is reached before that rise's top. B3LYP-D4, with estimated thermal terms, judges which minima off the path are so reached. But where such a minimum seemed deep enough to raise the barrier, and its way in lay within about 30 kJ/mol of that top, ωB97M-V at 25 °C settles it for all methods. Every method's barrier is along the path that is lowest by ωB97M-V, which needn't be its own lowest. Rates are Eyring's, with no tunnelling or recrossing. The continuum is that of pure water at 25 °C at every temperature, which is a rough stand-in for a hot or concentrated bath, and its own entropy is counted in the energy. Bringing molecules together costs a gas's entropy here, so a barrier from the separate reactants probably grows too fast with temperature, by roughly 15 kJ/mol in 100 K, and these rates give no reliable activation energy."}, "known_errors": "These calculations missed their check against measurements, in every method. On 31 measured rates of molecules in water, ωB97M-V's barriers are 13 kJ/mol (17%) off on average, which is over a hundredfold in rate. It orders 49 of 53 clearly different pairs of molecules' rates rightly, but its differences are about as far off as the measured ones are large. Against 19 etch rates of Si, Ge and their compounds, each taken as one site's barrier, it's 27 kJ/mol (30%) off, and orders only 16 of 21 clear pairs rightly, so it doesn't predict selectivities. Its 22 activation energies are 30 kJ/mol (51%) too low on average. No molecule tested an oxidation, fluoride's attack on Si, or any bond of Si or Ge but Si–O, and nothing tested HfO₂, ZrO₂, a low-k film or any III–V compound but AlN. In our own tests, three new searches in place of the one, with an earlier and less thorough way of following them up, moved 102 barriers by 4 kJ/mol (6%) on average, 13 of them by over 10, and by at most 26. Converging and vibrating the structures again in a triple-zeta basis on every atom moved 21 smaller cases' barriers by 1.2 kJ/mol (1.4%) on average, and by at most 4. The forces leave out the grid's response. Adding it, on a finer grid, moved 34 structures' free energies by 0.3 kJ/mol on average (0.4% of a typical barrier), and by at most 3.", "separate_reactants": {"about": "The zero of every level is the cluster alone at 1 mol/L, and the etchant together with its waters at 1 mol/L, each in the continuum. That leaves out the coming together of Cl⁻ and H₃O⁺ from a dilute bath, whose free energy is +22 kJ/mol by ωB97M-V at 1 mol/L, from three waters round each.", "cluster": {"centre": "Ge2", "centre's_charge": 0.67, "centre's_neighbours": [{"atoms": "Ge2–O1", "group": "OH, which leaves", "length_ang": 1.836, "bond_order": 0.74, "charge": -0.9, "hydrogen_bonds_accepted": 0}, {"atoms": "Ge2–Si3", "group": "SiH₃", "length_ang": 2.39, "bond_order": 0.98, "charge": 0.43, "angle_from_the_leaving_atom": 104}, {"atoms": "Ge2–H5", "group": "H", "length_ang": 1.544, "bond_order": 0.93, "charge": -0.11, "angle_from_the_leaving_atom": 107}, {"atoms": "Ge2–H6", "group": "H", "length_ang": 1.544, "bond_order": 0.93, "charge": -0.11, "angle_from_the_leaving_atom": 107}], "highest_filled_eV": -10.157, "lowest_empty_eV": 1.017}, "etchant_with_its_waters": {"molecules": "Cl⁻ + H₃O⁺ + 2 H₂O", "highest_filled_eV": -9.665}}, "mechanism": "associative: the centre takes a new group, and the bond breaks afterwards", "lowest_path_found": [{"point": "the reactants' complex", "molecules": "GeSiH₇O⁺ + Cl⁻ + 3 H₂O", "free_energy_at_25_C_kJ_per_mol": {"ωB97M-V": 7.7, "PBE0-D3(BJ)": 5.5, "r²SCAN-D4": 9.4, "LC-ωPBE-D3(BJ)": 7.9, "CCSD(T)": 8.1, "ωB97M-V in C-PCM": 6.2}, "energy_without_thermal_terms_by_ωB97M-V_kJ_per_mol": -40.8, "centre": "Ge2", "centre's_charge": 0.65, "centre's_neighbours": [{"atoms": "Ge2–O3", "group": "OH₂, which leaves", "length_ang": 1.904, "bond_order": 0.6, "charge": -0.7, "hydrogen_bonds_accepted": 0}, {"atoms": "Ge2–Si1", "group": "SiH₃", "length_ang": 2.394, "bond_order": 0.97, "charge": 0.44, "angle_from_the_leaving_atom": 107}, {"atoms": "Ge2–H11", "group": "H", "length_ang": 1.533, "bond_order": 0.96, "charge": -0.07, "angle_from_the_leaving_atom": 101}, {"atoms": "Ge2–H12", "group": "H", "length_ang": 1.533, "bond_order": 0.96, "charge": -0.07, "angle_from_the_leaving_atom": 101}]}, {"point": "saddle 1", "what": "Between the two ends of its descents, Ge2–Cl4 forms, H17 moves from O6 to O3 and H19 moves from O7 to O6.", "unstable_mode_per_cm": "431i", "that_mode_mostly_changes": ["O6–H19", "O7–H19"], "free_energy_at_25_C_kJ_per_mol": {"ωB97M-V": 23.6, "PBE0-D3(BJ)": 24.1, "r²SCAN-D4": 23.1, "LC-ωPBE-D3(BJ)": 23.5, "CCSD(T)": 30.7, "ωB97M-V in C-PCM": 22.1}, "energy_without_thermal_terms_by_ωB97M-V_kJ_per_mol": -26.0, "centre": "Ge2", "centre's_charge": 0.6, "centre's_neighbours": [{"atoms": "Ge2–O3", "group": "OH, which leaves", "length_ang": 1.893, "bond_order": 0.61, "charge": -0.85, "hydrogen_bonds_accepted": 1}, {"atoms": "Ge2–Si1", "group": "SiH₃", "length_ang": 2.388, "bond_order": 0.97, "charge": 0.42, "angle_from_the_leaving_atom": 105}, {"atoms": "Ge2–Cl4", "group": "Cl", "length_ang": 3.085, "bond_order": 0.14, "charge": -0.78, "hydrogen_bonds_accepted": 1, "angle_from_the_leaving_atom": 170}, {"atoms": "Ge2–H11", "group": "H", "length_ang": 1.539, "bond_order": 0.94, "charge": -0.09, "angle_from_the_leaving_atom": 104}, {"atoms": "Ge2–H12", "group": "H", "length_ang": 1.529, "bond_order": 0.95, "charge": -0.09, "angle_from_the_leaving_atom": 96}], "other_changing_bonds": [{"atoms": "O3–H17", "length_ang": 1.563, "bond_order": 0.18}, {"atoms": "O6–H17", "length_ang": 1.022, "bond_order": 0.66}, {"atoms": "O6–H19", "length_ang": 1.259, "bond_order": 0.38}, {"atoms": "O7–H19", "length_ang": 1.164, "bond_order": 0.46}]}, {"point": "intermediate 1", "what": "an adduct", "molecules": "GeSiH₇OCl + 3 H₂O", "free_energy_at_25_C_kJ_per_mol": {"ωB97M-V": -7.3, "PBE0-D3(BJ)": -1.2, "r²SCAN-D4": 2.7, "LC-ωPBE-D3(BJ)": -2.6, "CCSD(T)": -7.5, "ωB97M-V in C-PCM": -12.4}, "energy_without_thermal_terms_by_ωB97M-V_kJ_per_mol": -59.1, "centre": "Ge2", "centre's_charge": 0.48, "centre's_neighbours": [{"atoms": "Ge2–O3", "group": "OH₂, which leaves", "length_ang": 2.347, "bond_order": 0.23, "charge": -0.74, "hydrogen_bonds_accepted": 0}, {"atoms": "Ge2–Si1", "group": "SiH₃", "length_ang": 2.385, "bond_order": 0.98, "charge": 0.45, "angle_from_the_leaving_atom": 87}, {"atoms": "Ge2–Cl4", "group": "Cl", "length_ang": 2.406, "bond_order": 0.57, "charge": -0.53, "hydrogen_bonds_accepted": 1, "angle_from_the_leaving_atom": 178}, {"atoms": "Ge2–H11", "group": "H", "length_ang": 1.529, "bond_order": 0.95, "charge": -0.07, "angle_from_the_leaving_atom": 85}, {"atoms": "Ge2–H12", "group": "H", "length_ang": 1.531, "bond_order": 0.95, "charge": -0.07, "angle_from_the_leaving_atom": 84}]}, {"point": "held point 1", "what": "No lower saddle was found for this part, in which Ge2–O3 breaks. In its place this is the structure relaxed with Ge2–O3 held apart, from which DFT falls to the bonded side when it's let go.", "force_left_on_that_bond_eV_per_ang": 0.05, "free_energy_at_25_C_kJ_per_mol": {"ωB97M-V": -9.5, "PBE0-D3(BJ)": -3.1, "r²SCAN-D4": 2.6, "LC-ωPBE-D3(BJ)": -6.9, "CCSD(T)": -15.6, "ωB97M-V in C-PCM": -8.3}, "energy_without_thermal_terms_by_ωB97M-V_kJ_per_mol": -49.3, "note": "By ωB97M-V, with the thermal terms, it lies under a neighbouring minimum, and so is no barrier from that side.", "centre": "Ge2", "centre's_charge": 0.46, "centre's_neighbours": [{"atoms": "Ge2–O3", "group": "OH₂, which leaves", "length_ang": 3.458, "bond_order": 0, "charge": -0.85, "hydrogen_bonds_accepted": 0}, {"atoms": "Ge2–Si1", "group": "SiH₃", "length_ang": 2.39, "bond_order": 0.97, "charge": 0.45, "angle_from_the_leaving_atom": 82}, {"atoms": "Ge2–Cl4", "group": "Cl", "length_ang": 2.248, "bond_order": 0.79, "charge": -0.42, "hydrogen_bonds_accepted": 0, "angle_from_the_leaving_atom": 175}, {"atoms": "Ge2–H11", "group": "H", "length_ang": 1.533, "bond_order": 0.95, "charge": -0.07, "angle_from_the_leaving_atom": 75}, {"atoms": "Ge2–H12", "group": "H", "length_ang": 1.536, "bond_order": 0.95, "charge": -0.07, "angle_from_the_leaving_atom": 74}], "other_imaginary_modes_counted_as_real_per_cm": ["4i"]}, {"point": "the products' complex", "molecules": "GeSiH₅Cl + 4 H₂O", "free_energy_at_25_C_kJ_per_mol": {"ωB97M-V": -9.2, "PBE0-D3(BJ)": -4.4, "r²SCAN-D4": 0.5, "LC-ωPBE-D3(BJ)": -5.4, "CCSD(T)": -12.0, "ωB97M-V in C-PCM": -14.6}, "energy_without_thermal_terms_by_ωB97M-V_kJ_per_mol": -59.1, "centre": "Ge2", "centre's_charge": 0.47, "centre's_neighbours": [{"atoms": "Ge2–O3", "group": "OH₂, which leaves", "length_ang": 2.657, "bond_order": 0.11, "charge": -0.73, "hydrogen_bonds_accepted": 1}, {"atoms": "Ge2–Si1", "group": "SiH₃", "length_ang": 2.388, "bond_order": 0.97, "charge": 0.45}, {"atoms": "Ge2–Cl4", "group": "Cl", "length_ang": 2.295, "bond_order": 0.71, "charge": -0.48, "hydrogen_bonds_accepted": 0}, {"atoms": "Ge2–H11", "group": "H", "length_ang": 1.533, "bond_order": 0.95, "charge": -0.08}, {"atoms": "Ge2–H12", "group": "H", "length_ang": 1.533, "bond_order": 0.95, "charge": -0.08}]}], "barrier": {"at_25_C_kJ_per_mol": {"ωB97M-V": 23.6, "PBE0-D3(BJ)": 24.1, "r²SCAN-D4": 23.1, "LC-ωPBE-D3(BJ)": 23.5, "CCSD(T)": 30.7, "ωB97M-V in C-PCM": 22.1}, "range_over_the_methods_kJ_per_mol": 8.6, "that_range_as_percent_of_ωB97M-V's_barrier": 36, "by_ωB97M-V_it_runs": "from the separate reactants to saddle 1", "its_parts_by_ωB97M-V_kJ_per_mol": {"energy_in_a_vacuum": -24.4, "the_continuum": -1.6, "zero_point_energy": 0.5, "thermal_enthalpy": 1.2, "minus_T_times_entropy": 48.0}, "the_same_rise_by_the_structures'_B3LYP-D4_kJ_per_mol": 24.6}, "rates": [{"celsius": 25, "barrier_by_ωB97M-V_kJ_per_mol": 23.6, "log10_of_the_rate_per_second_with_1_mol_per_L_of_etchant_with_its_parts_together": {"ωB97M-V": 8.7, "PBE0-D3(BJ)": 8.6, "r²SCAN-D4": 8.8, "LC-ωPBE-D3(BJ)": 8.7, "CCSD(T)": 7.4, "ωB97M-V in C-PCM": 8.9}}, {"celsius": 80, "barrier_by_ωB97M-V_kJ_per_mol": 33.1, "log10_of_the_rate_per_second_with_1_mol_per_L_of_etchant_with_its_parts_together": {"ωB97M-V": 8.0, "PBE0-D3(BJ)": 7.9, "r²SCAN-D4": 8.0, "LC-ωPBE-D3(BJ)": 8.0, "CCSD(T)": 6.9, "ωB97M-V in C-PCM": 8.2}}], "other_minima": [{"point": "intermediate 2", "what": "an adduct", "molecules": "GeSiH₉O₂⁺ + Cl⁻ + 2 H₂O", "free_energy_at_25_C_kJ_per_mol": {"ωB97M-V": 9.2, "PBE0-D3(BJ)": 18.0, "r²SCAN-D4": 18.8, "LC-ωPBE-D3(BJ)": 15.4, "CCSD(T)": 14.7, "ωB97M-V in C-PCM": 3.1}, "energy_without_thermal_terms_by_ωB97M-V_kJ_per_mol": -49.2, "centre": "Ge2", "centre's_charge": 0.61, "centre's_neighbours": [{"atoms": "Ge2–O3", "group": "OH₂, which leaves", "length_ang": 2.165, "bond_order": 0.34, "charge": -0.71, "hydrogen_bonds_accepted": 0}, {"atoms": "Ge2–Si1", "group": "SiH₃", "length_ang": 2.389, "bond_order": 0.98, "charge": 0.45, "angle_from_the_leaving_atom": 94}, {"atoms": "Ge2–O6", "group": "OH₂", "length_ang": 2.174, "bond_order": 0.33, "charge": -0.71, "hydrogen_bonds_accepted": 0, "angle_from_the_leaving_atom": 176}, {"atoms": "Ge2–H11", "group": "H", "length_ang": 1.525, "bond_order": 0.95, "charge": -0.08, "angle_from_the_leaving_atom": 86}, {"atoms": "Ge2–H12", "group": "H", "length_ang": 1.531, "bond_order": 0.95, "charge": -0.07, "angle_from_the_leaving_atom": 90}]}], "net_reaction": {"about": "That bond's reaction with the neutral reagent, between separate molecules in the continuum with no explicit water, each at 1 mol/L but for water, which is pure. Against eight measured equilibria, ωB97M-V's net reactions are 28 kJ/mol (109%) too favourable for the four in which HF replaces a borate's OH, and 6 (47%) off on average for the rest.", "smiles": "Cl + [OH][GeH2][SiH3] >> O + [SiH3][GeH2][Cl]", "free_energy_at_25_C_kJ_per_mol": {"ωB97M-V": -53.7, "PBE0-D3(BJ)": -58.0, "r²SCAN-D4": -52.8, "LC-ωPBE-D3(BJ)": -52.1, "CCSD(T)": -54.7, "ωB97M-V in C-PCM": -48.6}, "energy_without_thermal_terms_by_ωB97M-V_kJ_per_mol": -69.0}, "other_saddles_or_held_points": {"about": "These are the structures' own B3LYP-D4 energies, with no thermal terms, above the reactants' complex. None is on the paths above.", "list": [{"between": ["the reactants' complex", "intermediate 2"], "is_a_saddle": false, "energy_kJ_per_mol": 20.2, "changing_bonds_ang": ["Ge–O 3.46"]}, {"between": ["intermediate 2", "intermediate 1"], "is_a_saddle": true, "energy_kJ_per_mol": 31.3, "changing_bonds_ang": ["Ge–Cl 3.31"]}]}, "starts_in_the_search": 10848, "series": ["Ge–OH, with H or SiH₃ on the centre, in which what changes is the number of SiH₃ groups on the centre", "GeH₂(SiH₃)–OH with each etchant"], "structures_ang": {"the separate cluster": ["O 0.934 -1.454 -1.025", "Ge 0.444 0.295 -0.756", "Si -0.856 0.219 1.249", "H 1.469 -1.551 -1.828", "H -0.347 0.748 -2.002", "H 1.740 1.126 -0.638", "H -2.026 -0.675 1.054", "H -1.332 1.587 1.578", "H -0.026 -0.295 2.367"], "the reactants' complex": ["Si -0.473 0.398 -2.294", "Ge -0.198 2.198 -0.739", "O 0.175 1.404 0.950", "Cl -1.532 -2.837 1.080", "O -1.782 0.096 1.929", "O 2.221 -0.085 0.933", "O 1.342 -2.440 -0.003", "H -0.772 0.977 -3.627", "H -1.594 -0.459 -1.843", "H 0.783 -0.388 -2.349", "H -1.454 3.009 -0.401", "H 1.040 3.083 -0.923", "H -0.616 0.869 1.346", "H 1.921 -0.977 0.600", "H -2.619 0.431 1.571", "H -1.735 -0.857 1.641", "H 1.019 0.795 0.971", "H 2.579 -0.240 1.821", "H 1.284 -2.402 -0.970", "H 0.409 -2.575 0.305"], "saddle 1": ["Si -0.235 -0.111 2.242", "Ge -1.631 0.368 0.365", "O -2.054 -1.316 -0.391", "Cl -0.515 3.104 1.252", "O 1.686 1.928 -0.609", "O 0.077 -1.966 -1.693", "O 1.867 -0.652 -0.731", "H -0.810 0.496 3.467", "H 1.157 0.354 2.052", "H -0.205 -1.590 2.436", "H -3.007 0.967 0.708", "H -1.027 0.971 -0.903", "H -2.353 -1.964 0.265", "H 0.983 2.305 -0.016", "H 1.517 2.323 -1.478", "H 2.691 -0.829 -1.216", "H -0.795 -1.773 -1.195", "H -0.078 -1.730 -2.622", "H 0.995 -1.245 -1.222", "H 1.738 0.362 -0.711"], "intermediate 1": ["Si -1.441 0.657 1.364", "Ge 0.699 1.428 0.646", "O 1.634 -0.283 1.952", "Cl -0.201 3.214 -0.692", "O -0.922 0.786 -2.731", "O 0.998 -2.446 0.518", "O -0.778 -1.620 -1.379", "H -2.375 0.663 0.214", "H -1.363 -0.705 1.947", "H -1.933 1.605 2.396", "H 1.450 0.775 -0.515", "H 1.531 2.343 1.548", "H 2.598 -0.179 1.992", "H -0.729 1.574 -2.184", "H -0.262 0.816 -3.441", "H -0.804 -0.738 -1.824", "H 1.475 -1.132 1.449", "H 1.736 -2.850 0.036", "H 0.380 -2.116 -0.183", "H -1.693 -1.793 -1.112"], "held point 1": ["Si -1.852 0.431 2.348", "Ge 0.481 0.406 1.829", "O -0.677 1.553 -1.221", "Cl 1.430 -0.316 3.735", "O -1.583 -1.108 -0.995", "O 2.012 0.723 -1.693", "O 0.929 -1.844 -1.870", "H -2.629 1.091 1.274", "H -2.312 -0.967 2.529", "H -2.021 1.177 3.620", "H 0.953 -0.627 0.800", "H 1.142 1.774 1.601", "H -1.084 0.662 -1.141", "H -2.223 -1.375 -1.672", "H -0.715 -1.461 -1.313", "H 0.264 1.359 -1.408", "H 2.520 1.046 -2.454", "H 2.588 0.866 -0.925", "H 1.386 -0.974 -1.805", "H 1.390 -2.416 -1.238"], "the products' complex": ["Si -1.403 1.595 -0.058", "Ge -2.426 -0.333 -1.028", "O -0.253 -1.388 0.078", "Cl -4.349 0.510 -1.954", "O 2.889 0.716 0.669", "O 1.899 -0.742 -1.431", "O 1.001 -0.400 2.335", "H 0.007 1.688 -0.504", "H -1.450 1.479 1.420", "H -2.138 2.814 -0.480", "H -1.777 -0.942 -2.276", "H -3.029 -1.379 -0.083", "H -0.392 -2.347 0.075", "H 0.508 -1.224 -0.542", "H 2.263 0.361 1.348", "H 3.770 0.444 0.969", "H 2.332 -0.176 -0.743", "H 1.663 -0.134 -2.148", "H 0.467 -0.792 1.603", "H 0.417 0.251 2.752"], "intermediate 2": ["Si 0.909 0.862 1.441", "Ge 1.086 -0.280 -0.651", "O 1.177 -2.248 0.245", "Cl -2.604 0.120 0.606", "O -1.220 -2.586 1.261", "O 0.945 1.624 -1.690", "O -1.603 2.234 -1.447", "H 2.297 1.203 1.857", "H 0.308 -0.020 2.466", "H 0.137 2.115 1.289", "H -0.104 -0.805 -1.448", "H 2.468 -0.502 -1.270", "H 1.857 -2.385 0.926", "H 0.286 -2.457 0.672", "H -1.725 -3.283 0.814", "H -1.690 -1.742 1.038", "H 1.179 1.550 -2.630", "H -1.941 1.575 -0.787", "H -1.745 3.099 -1.032", "H -0.016 1.928 -1.658"]}, "run_times": ["search by a learned potential (OrbMol-v2) plus a model of solvation, 2 runs (11 to 20 atoms): 124 to 941 s each on 16 vCPUs (AMD EPYC).", "convergence of saddles, with the descents to their ends, by B3LYP-D4 in C-PCM water, in PySCF, 4 runs (20 atoms): 365 to 521 s each on 8 vCPUs (AMD EPYC, Intel Xeon).", "relaxation of the lowest candidates by B3LYP-D4 in C-PCM water, in PySCF, 4 runs (20 atoms): 244 to 378 s each on 8 vCPUs (AMD EPYC).", "vibrations by B3LYP-D4 in C-PCM water, in PySCF, 6 runs (20 atoms): 281 to 539 s each on 16 vCPUs (AMD EPYC).", "def2-TZVPD single points in PySCF, in four functionals in SMD water, and in ωB97M-V also in C-PCM and a vacuum, 13 runs (2 to 20 atoms): 9 to 400 s each on 4 vCPUs (AMD EPYC, Intel Xeon).", "search by a learned potential (OrbMol-v2) plus a model of solvation, 4 runs (2 to 9 atoms): 9 to 30 s each on 4 vCPUs (AMD EPYC).", "relaxation of the lowest candidates by B3LYP-D4 in C-PCM water, in PySCF, 5 runs (2 to 11 atoms): 16 to 324 s each on 4 vCPUs (AMD EPYC).", "vibrations by B3LYP-D4 in C-PCM water, in PySCF, 5 runs (2 to 11 atoms): 7 to 170 s each on 4 vCPUs (AMD EPYC)."]}